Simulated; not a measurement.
{"material": "amorphous As₂₄Se₇₆", "family": "selector and phase-change alloys", "design": {"base": "Se", "second": "As", "second_percent": 24, "third": null, "third_percent": 0, "fourth": null, "fourth_percent": 0}, "nominal_atomic_percent": {"As": 24.0, "Se": 76.0}, "method": "One cell of this glass, which learned potentials quenched from the melt and DFT then relaxed. One cell's values scatter about the glass's. The melts were cooled under a load, which was chosen to bring six trial glasses near their measured densities. So fast a quench leaves more disorder than a real glass has, and the composition may really crystallise or unmix. VASP then calculated the cells in r²SCAN+rVV10 at one k-point, without spin. A cell counts as relaxed if no force is over 0.15 eV/Å. A learned potential proposes how the ions follow a strain or a field, and directions in which it slides are pinned. That can leave one cell's modulus a fifth too high. The moduli are Voigt's averages, an upper bound. Neighbours are counted within 0.4 Å of the sum of their covalent radii but not across four-membered rings, and their means are over the atoms. The mean bond length averages each kind of bond's median. The formation energy is from the elements' crystals and molecules, whose runs had their own cutoff and k-meshes, with no correction. The electrons' responses are plain r²SCAN's. The spectrum is of independent electrons on a finer mesh, with the empty bands raised by HSE06's shift. Tauc's line is fitted where α is 100,000 to 400,000 per cm. The index is at 1550 nm, from that spectrum alone. The index leaves out the defects' absorption, below the Tauc gap or under 0.25 eV in r²SCAN. A nearly gapless cell's index can be a fifth from the others'.", "check_against_measurements": {"summary": "Against measurements on chalcogenide films and glasses, this method's mean error, and its root-mean-square error in a change, were: density 3% low and 4% (32 cases, and 1 with no value); Young's modulus 14% low and 20% (32 cases); index 7% high and 11% (18 cases); dielectric constant κ 4% high and 24% (8 cases, and 2 with no value); Tauc gap 22% low and 29% (27 cases). Over amorphous materials of all sorts, they were 1% high and 2% for 50 bond lengths, and 1% high and 13% for 53 coordination numbers. Between like materials the Tauc gap did no better than predicting no change. There were too few cases to judge dielectric constant κ. No formation energy or thermal conductivity was compared.", "properties": {"density": {"bar": "met", "least_change_taken_as_resolved": "10%"}, "Young's modulus": {"bar": "missed, with an error in a change of 20%, against a bar of 13% and 44% for predicting no change", "least_change_taken_as_resolved": "22%"}, "refractive index": {"bar": "missed, with an error in a change of 11%, against a bar of 3.5% and 22% for predicting no change", "least_change_taken_as_resolved": "13%"}, "mean bond length": {"bar": "missed, with an error in a change of 2.7% among films, against a bar of 2% and 22% for predicting no change", "least_change_taken_as_resolved": "4%"}, "mean coordination number": {"bar": "missed, with an error in a change of 13% (15% among films), against a bar of 10% and 69% for predicting no change", "least_change_taken_as_resolved": "17%"}}, "failed": {"Tauc gap, between like materials": "an error in a change of 29%, against a bar of 9% and 24% for predicting no change"}}, "atoms_in_the_cell": {"As": 24, "Se": 76}, "density_g_per_cm3": 4.335, "youngs_modulus_gpa": 13.566, "mean_coordination": 2.24, "mean_bond_length_angstrom": 2.401, "formation_energy_ev_per_atom": 0.016, "bulk_modulus_gpa": 12.011, "shear_modulus_gpa": 5.171, "failures": [], "structure_from_the_learned_potential": {"cubic_cell_side_angstrom": 14.364, "positions_angstrom": {"As": [[13.837, 12.576, 9.969], [9.744, 10.843, 8.597], [3.823, 11.372, 2.958], [4.344, 6.856, 1.785], [7.815, 7.818, 2.689], [3.416, 6.232, 10.464], [9.89, 7.522, 10.255], [9.983, 11.849, 14.066], [13.081, 7.713, 4.494], [9.532, 11.53, 3.068], [2.655, 2.759, 12.119], [11.606, 8.343, 1.42], [5.485, 3.535, 1.268], [6.522, 7.129, 5.701], [13.105, 4.291, 1.545], [3.464, 10.354, 13.623], [1.764, 2.139, 1.463], [8.166, 4.15, 13.501], [10.972, 4.43, 9.101], [3.404, 5.578, 14.159], [0.572, 1.002, 8.071], [9.843, 1.43, 7.267], [5.985, 2.972, 11.121], [2.804, 8.371, 6.51]], "Se": [[13.792, 7.324, 2.254], [13.268, 8.239, 10.785], [10.507, 10.394, 6.355], [9.864, 2.43, 13.545], [5.177, 1.313, 2.217], [3.191, 0.554, 12.805], [10.164, 6.37, 1.341], [5.268, 3.601, 6.765], [1.598, 7.115, 13.917], [0.33, 5.441, 12.753], [8.598, 0.338, 10.751], [13.056, 1.61, 5.054], [8.018, 13.22, 13.835], [7.898, 3.704, 1.503], [0.223, 0.0, 5.855], [8.009, 5.927, 4.24], [8.724, 7.648, 6.593], [5.138, 6.749, 8.823], [12.157, 12.078, 6.501], [0.898, 4.117, 2.554], [11.852, 12.313, 11.323], [3.938, 13.29, 5.76], [6.508, 7.087, 0.795], [9.416, 6.248, 13.431], [10.31, 1.854, 11.316], [0.126, 9.858, 11.984], [13.627, 11.06, 8.012], [1.658, 11.726, 0.048], [3.824, 2.925, 10.007], [0.468, 4.857, 8.817], [1.363, 8.361, 8.44], [2.211, 9.59, 3.175], [7.287, 9.384, 12.38], [7.76, 0.868, 6.11], [13.044, 3.551, 7.987], [9.183, 10.662, 11.862], [11.623, 4.215, 3.531], [3.887, 0.355, 7.611], [7.095, 11.277, 6.228], [14.324, 0.624, 1.903], [0.471, 2.105, 11.319], [10.863, 0.798, 5.139], [9.707, 3.837, 7.112], [8.017, 12.431, 8.096], [2.567, 13.045, 1.773], [7.526, 12.969, 3.083], [5.662, 10.195, 10.925], [12.63, 5.454, 5.21], [12.708, 6.621, 12.416], [2.938, 8.648, 10.153], [3.146, 1.596, 3.376], [11.077, 12.866, 1.983], [6.908, 2.898, 5.284], [0.641, 0.059, 12.47], [9.094, 10.087, 1.081], [8.099, 0.131, 1.418], [1.445, 10.01, 5.353], [4.892, 6.291, 12.36], [6.036, 8.851, 4.094], [1.747, 6.436, 5.475], [7.029, 1.464, 9.472], [11.434, 6.729, 8.547], [5.613, 1.586, 13.015], [6.532, 4.914, 8.411], [10.989, 8.679, 3.714], [4.605, 4.866, 3.112], [4.49, 11.88, 12.051], [8.308, 8.807, 8.677], [4.816, 11.318, 6.696], [5.034, 10.538, 1.095], [2.025, 4.725, 7.068], [12.897, 0.226, 9.125], [12.769, 1.984, 0.797], [2.184, 13.784, 8.94], [8.58, 5.621, 10.518], [12.881, 11.135, 13.1]]}}, "structure_relaxed_by_dft": {"cubic_cell_side_angstrom": 14.403, "positions_angstrom": {"As": [[13.828, 12.82, 10.113], [9.7, 10.708, 8.834], [3.652, 11.613, 3.025], [4.258, 6.959, 1.819], [7.652, 7.945, 2.867], [3.49, 6.294, 10.605], [9.862, 7.355, 10.224], [10.03, 11.836, 14.204], [13.338, 7.871, 4.216], [9.727, 11.918, 3.326], [2.81, 2.786, 12.409], [11.224, 8.641, 1.384], [5.418, 3.667, 1.294], [6.328, 7.044, 5.806], [13.04, 4.824, 1.641], [3.718, 10.256, 13.779], [1.598, 2.429, 1.241], [7.981, 4.301, 13.578], [11.068, 4.321, 8.923], [3.458, 5.675, 14.182], [0.576, 0.944, 7.848], [10.004, 1.441, 7.136], [6.041, 2.945, 10.99], [3.041, 8.328, 6.608]], "Se": [[13.844, 7.219, 1.985], [13.367, 8.168, 10.71], [10.73, 10.132, 6.749], [9.468, 2.379, 13.609], [5.03, 1.395, 2.11], [3.623, 0.615, 12.956], [9.971, 6.561, 1.35], [5.309, 3.473, 6.672], [1.75, 7.26, 13.62], [0.301, 5.481, 12.903], [8.57, 0.321, 10.751], [13.158, 1.369, 4.754], [7.933, 12.944, 13.881], [7.844, 3.762, 1.55], [0.16, 14.156, 5.757], [7.96, 5.995, 4.334], [8.543, 7.567, 6.592], [5.212, 6.616, 8.903], [12.227, 11.953, 6.718], [0.59, 3.93, 2.77], [11.785, 12.395, 11.28], [4.176, 13.583, 5.801], [6.464, 7.199, 0.919], [9.395, 6.279, 13.418], [10.216, 1.847, 11.431], [0.136, 9.917, 11.818], [13.851, 11.235, 8.241], [1.671, 11.296, 0.094], [3.769, 2.928, 10.16], [0.522, 4.745, 8.695], [1.583, 8.253, 8.52], [2.051, 9.818, 3.339], [7.347, 9.173, 12.52], [7.865, 0.807, 6.059], [13.111, 3.551, 7.711], [9.451, 10.193, 12.357], [11.6, 4.685, 3.611], [3.931, 0.495, 7.743], [7.222, 11.363, 6.24], [14.112, 0.692, 0.906], [0.537, 2.052, 11.826], [10.906, 0.744, 4.968], [9.79, 3.813, 6.924], [8.219, 12.466, 8.099], [2.376, 13.0, 1.549], [7.504, 13.021, 3.105], [5.915, 10.27, 11.041], [12.975, 5.679, 5.181], [12.777, 6.74, 12.48], [3.17, 8.712, 10.178], [2.904, 1.627, 3.102], [11.065, 13.206, 2.012], [7.014, 2.809, 5.222], [0.541, 0.05, 12.957], [9.168, 10.205, 1.422], [7.968, 0.02, 1.305], [1.677, 10.087, 5.635], [5.062, 6.246, 12.433], [5.769, 8.785, 4.236], [1.949, 6.453, 5.475], [7.079, 1.439, 9.351], [11.385, 6.66, 8.453], [5.822, 1.489, 12.98], [6.521, 4.727, 8.435], [11.094, 8.686, 3.764], [4.496, 4.938, 3.125], [4.681, 11.872, 12.254], [8.207, 8.716, 8.787], [4.946, 11.53, 6.665], [5.076, 10.726, 1.317], [2.155, 4.679, 7.021], [12.981, 0.412, 9.134], [12.372, 2.052, 0.47], [2.157, 13.806, 8.83], [8.656, 5.404, 10.536], [12.862, 11.069, 12.958]]}}, "run_times": ["melt and quench on a learned NEP in LAMMPS, and an anneal on PET-MAD-S 1.6, 6 runs (100 atoms): 1,213 to 1,330 s each on 4 vCPUs (AMD EPYC).", "r²SCAN+rVV10 relaxation in VASP, 6 runs (100 atoms): 303 to 1,283 s each on 16 vCPUs (AMD EPYC, Intel Xeon).", "r²SCAN response to a field in VASP, with no result, 2 runs: 147 to 191 s each on 16 vCPUs (AMD EPYC).", "r²SCAN+rVV10 elastic constants in VASP, 6 runs (100 atoms): 637 to 1,432 s each on 16 vCPUs (AMD EPYC, Intel Xeon).", "HSE06 levels in VASP, 4 runs (100 atoms): 144 to 265 s each on 16 vCPUs (AMD EPYC, Intel Xeon).", "r²SCAN optical spectrum in VASP, 4 runs (100 atoms): 386 to 836 s each on 16 vCPUs (AMD EPYC, Intel Xeon).", "r²SCAN response to a field in VASP, 2 runs (100 atoms): 2,040 to 2,509 s each on 16 vCPUs (AMD EPYC).", "r²SCAN+rVV10 force constants in VASP, 2 runs (100 atoms): 446 to 578 s each on 16 vCPUs (AMD EPYC, Intel Xeon)."]}